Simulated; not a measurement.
{"formula": "Y2RuRhGa", "space_group": "Imm2", "property": "Mössbauer parameters", "of": {"nucleus": "99Ru"}, "method": {"name": "r²SCAN", "program": "dft", "known_error": "In our tests its isomer shifts missed 11 measured ones by 0.06 mm/s on average, of a range of 1.9."}, "notes": ["The parameters are for atoms at rest. Velocities are for the γ ray of 89.4 keV. The coupling is eQVzz, for the excited level's tabulated quadrupole moment Q of +231 mb (Stone, IAEA, INDC(NDS)-0833, 2021).", "The isomer shift is against Ru metal, from the density at the nucleus by a straight line that is fitted to the measured shifts of 11 sites. Four of those are complex ions, which we calculated in salts of our own choice. We haven't compared this nucleus's calculated couplings with measured ones."], "values": {"sites": {"Ru": {"isomer_shift_mm_per_s": -0.05, "quadrupole_coupling_mm_per_s": -1.1, "Vzz_1e21_V_per_m2": -14.2, "asymmetry": 0.5, "Vzz_axis": "along c (towards a neighbouring Rh)"}}}, "structure": {"cell": {"a": 4.037, "b": 8.389, "c": 5.884}, "sites": [["Y", "4d", 0, 0.298, 0], ["Ru", "2a", 0, 0, 0.2624], ["Rh", "2a", 0, 0, 0.7395], ["Ga", "2b", 0, 0.5, 0.5082]], "relaxed_in": "r²SCAN", "starting_structure": "a calculated one from the Open Quantum Materials Database"}, "ground_state": {"method": "r²SCAN", "program": "dft", "energy_above_hull_meV_per_atom": 1, "magnetic_order": "none"}, "notes_on_the_results": {"notes": ["By Löwdin's projections, Ru's d orbitals hold 7.59 electrons, and dxy + dx²−y² − (dxz + dyz)/2 − dz² is +0.08, with z along the axis of Vzz. These counts move charge from anions to cations, so they compare only between sites with like neighbours, and to about 0.03 electron. A positive imbalance makes Vzz more positive, but uneven p orbitals, which aren't counted, often outweigh it."]}, "run_times": {"this_property": ["r²SCAN single point with electric field gradients (5 atoms, 4,000 k-points): 26 s on 16 vCPUs (AMD EPYC).", "r²SCAN single point with electric field gradients (5 atoms, 1,944 k-points): 44 s on 4 vCPUs (AMD EPYC).", "r²SCAN single point (5 atoms, 864 k-points): 31 s on 4 vCPUs (AMD EPYC).", "Together these used 12 vCPU-minutes."]}}